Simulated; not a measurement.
{"formula": "Sc2Si", "space_group": "P-62m", "property": "plasma frequency and Fermi velocity", "method": {"name": "r²SCAN", "program": "The DFT code and BoltzTraP2 26.3.1", "known_error": "In our tests on 28 metals, its plasma frequencies missed the measured ones by 13% in the median and were mostly too high, most of all in the magnets Fe and FeSn, at 1.7 and 2.6 times the measured."}, "notes": ["BoltzTraP2 interpolated the bands from 108 irreducible k-points. The sums over the Fermi surface are at 300 K, without spin–orbit coupling. The plasma frequency is Drude's, unscreened. All electrons are taken to have one mean free path λ, which isn't calculated. Correlations that make electrons heavier are left out.", "These are the figures of the magnetic order that is given, and can change much with that order.", "The remaining notes are on the crystal's structure and ground state.", "r²SCAN can give a metal moments that are too large, or that the real one lacks, and can choose the wrong order."], "structure": {"cell": {"a": 7.306, "c": 3.959}, "sites": [["Sc", "3f", 0.4098, 0, 0], ["Sc", "3g", 0.7452, 0, 0.5], ["Si", "1a", 0, 0, 0], ["Si", "2d", "1/3", "2/3", 0.5]], "relaxed_in": "r²SCAN", "starting_structure": "a calculated one from the Open Quantum Materials Database"}, "values": {"plasma_frequency_eV": 1.95, "rms_fermi_velocity_1e5_m_per_s": 2.42, "resistivity_times_mean_free_path_1e-16_ohm_m2": 34.3, "lowest_plasma_frequency_eV": 1.31, "highest_plasma_frequency_eV": 2.83, "resistivity_times_mean_free_path_along_best_axis_1e-16_ohm_m2": 16.8, "resistivity_times_mean_free_path_along_worst_axis_1e-16_ohm_m2": 71.4, "spin_polarisation_of_current_percent": 56}, "ground_state": {"method": "r²SCAN", "program": "dft", "energy_above_hull_meV_per_atom": 34, "magnetic_order": "ferromagnetic"}, "notes_on_the_results": {"notes": ["The plasma frequency is 1.31 eV in the ab plane and 2.83 along c, with a root mean square of 1.95.", "The resistivity times λ is 71.4 × 10⁻¹⁶ Ω m² in the ab plane and 16.8 along c, with a harmonic mean of 34.3.", "The mean plasma frequency is 1.72 eV for the majority spin and 0.92 eV for the minority spin, which add in squares. In these sums the two spins have 0.37 and 0.14 states per eV and atom, with root-mean-square velocities of 2.50 and 2.19 × 10⁵ m/s. With one relaxation time, the current's spin polarisation is 56%, in favour of the majority spin."]}, "run_times": {"this_property": ["r²SCAN single point with band energies, 3 runs (9 atoms, 624 k-points, spin-polarised): from 19 s (bands at 56 k-points) to 41 s (bands at 320 k-points) on 16 vCPUs (AMD EPYC), summing to 84 s.", "BoltzTraP2, band interpolation and Boltzmann transport, 2 runs (9 atoms, 13 bands): 4 s (56 irreducible k-points) and 4 s (108 irreducible k-points) on 4 vCPUs (Intel Xeon).", "Together these used 23 vCPU-minutes."]}}